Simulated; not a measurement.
{"formula": "La3Cu3Au", "space_group": "Imm2", "property": "orbital make-up of the electronic states", "method": {"name": "r²SCAN, with Löwdin's projections of the states", "program": "our DFT code", "known_error": "In our tests on 61 crystals, our DFT code and VASP agreed within 0.05 eV on a centre and 1 point on a share nine times in ten, but another choice of orbitals often changes a share by 10 to 60% of itself, and typically moves a centre by 0.1 eV, or by 0.3 for an early metal's d and 0.7 for a metal's p."}, "notes": ["Our DFT code projects the states on free atoms' orbitals, made orthogonal by Löwdin's method, and our own script averages over energy, so counts and shares are approximate.", "A shell's centre is the mean energy of the middle 80% of its filled states, over all its element's atoms, and its marks are the means around their 10% and 90% points. Its count includes its share of the bonds, so a formally empty shell has one too.", "Energies are from the Fermi level, and states are counted down to −12 eV, or −17 for La 5d. A shell may have gaps between its marks, so its centre is a mean and needn't be a level. Weight in a distant band can pull a mark far out, and the centre too.", "Densities of states are of both spins, and are converged to about 5%, except beside narrow peaks and in dips. Those at the Fermi level are averaged over about 0.1 eV, so beside a steep edge they take in its tail.", "The rest of the states lies in shells that aren't named, such as most elements' outer s, or in no orbital, as between the atoms. Most metals' empty p shells aren't projected on, so their neighbours' counts and shares take in part of that weight.", "The d shell of La is wide enough to take in part of the neighbours' states, so its weight in the filled states and at the Fermi level can be too high.", "The f shell of La is empty in the free atom, so its count is mixed in from other states, and its weight in the filled states and at the Fermi level depends much on the projection.", "These states are calculated without spin–orbit coupling, which would split Au 5d."], "caution": "The crystal's structure or ground state is in some doubt; see the notes after the results.", "structure": {"cell": {"a": 3.914, "b": 4.326, "c": 19.998}, "sites": [["La", "2a", 0, 0, 0], ["La", "2a", 0, 0, 0.3695], ["La", "2b", 0, 0.5, 0.1804], ["Cu", "2a", 0, 0, 0.551], ["Cu", "2a", 0, 0, 0.8243], ["Cu", "2b", 0, 0.5, 0.6146], ["Au", "2b", 0, 0.5, 0.7461]], "relaxed_in": "r²SCAN", "starting_structure": "a calculated one from the Alexandria database"}, "values": {"filled_shells": {"La 5d": {"electrons_per_atom": 2.3, "centre_eV": -1.82, "lower_mark_eV": -4.8, "upper_mark_eV": -0.2}, "La 4f": {"electrons_per_atom": 0.1, "centre_eV": -1.69, "lower_mark_eV": -4.6, "upper_mark_eV": -0.1}, "Cu 3d": {"electrons_per_atom": 9.7, "centre_eV": -3.08, "lower_mark_eV": -3.8, "upper_mark_eV": -2.5}, "Au 5d": {"electrons_per_atom": 9.6, "centre_eV": -5.23, "lower_mark_eV": -5.7, "upper_mark_eV": -3.8}}, "states_at_the_fermi_level_per_eV_per_atom": 0.75, "mean_states_per_eV_per_atom_in_ranges_from_the_fermi_level": {"−1.5 to 0 eV": 0.59, "−0.3 to 0 eV": 0.87, "0 to 0.3 eV": 0.69, "0 to 1.5 eV": 1.04}, "shares_at_the_fermi_level_percent": {"La 5d": 65, "La 4f": 6, "Cu 3d": 4, "Au 5d": 1, "the rest": 24}, "states_at_the_fermi_level_per_eV_per_atom_of_its_element": {"La 5d": 1.13, "La 4f": 0.11, "Cu 3d": 0.066, "Au 5d": 0.059}}, "ground_state": {"method": "r²SCAN", "program": "our DFT code", "energy_above_hull_meV_per_atom": 51, "magnetic_order": "ferromagnetic", "kind_of_order_is_decided_in_this_method": false}, "notes_on_the_results": {"notes": ["Within 1.5 eV of the Fermi level the density of states, per eV and atom and averaged over about 0.1 eV, is highest (1.26) at +0.85 eV. Within 1.5 eV of the Fermi level it is lowest (0.29) at the lower end of that range.", "The remaining notes are on the crystal's structure and ground state.", "The magnetic order is undecided, since a rougher run with opposed spins, which are slight within the atomic spheres, ended near or below parallel spins and wasn't followed up. DFT often gives a metal weak moments that the real one lacks, so this one's may not be real."]}, "run_times": {"this_property": ["Our DFT code, r²SCAN single point with density of states (7 atoms, 9×9×9 k-mesh, 17×17×17 k-mesh for the density of states, spin-polarised): 4.0 min on 16 vCPUs (AMD EPYC)."]}}